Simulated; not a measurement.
{"formula": "K2CuNbS4", "space_group": "Fddd", "property": "relaxed structure and ground state", "method": {"name": "PBE+D3", "program": "dft", "in_general": "The crystal is relaxed with density functional theory in a plane-wave PAW code, using PBE+D3, with spin. That is PBE, a GGA functional, with the D3(BJ) correction for dispersion forces. DFT starts from a learned potential's guess (PET-MAD or PET-OMat) where that lies near the starting structure, and from the starting structure too where the guess goes far. A few collinear magnetic orders are tried wherever a moment survives, and the relaxation keeps the starting symmetry unless such an order lowers it. All this is at 0 K, for perfectly ordered crystals, without zero-point energy, spin–orbit coupling or a Hubbard U."}, "values": {"volume_Å3_per_atom": 25.16, "density_g_per_cm3": 2.99, "formation_energy_eV_per_atom": -1.062, "band_gap_eV": 1.97, "least_direct_gap_eV": 2.18, "magnetic_order": "none"}, "structure": {"origin_choice": 2, "cell": {"a": 5.518, "b": 12.865, "c": 22.685}, "sites": [["K", "16g", 0.125, 0.125, 0.4464], ["Cu", "8a", 0.125, 0.125, 0.125], ["Nb", "8b", 0.125, 0.125, 0.625], ["S", "32h", 0.1196, 0.2721, 0.932]], "relaxed_in": "PBE+D3", "starting_structure": "a measured one from the Crystallography Open Database", "before_relaxation": {"space_group": "Fddd", "origin_choice": 2, "cell": {"a": 5.585, "b": 13.132, "c": 23.126}, "sites": [["K", "16g", 0.125, 0.125, 0.4465], ["Cu", "8a", 0.125, 0.125, 0.125], ["Nb", "8b", 0.125, 0.125, 0.625], ["S", "32h", 0.1139, 0.274, 0.931]]}}, "measured": ["Measured at an unlisted temperature: a = 5.585 Å, b = 13.132 Å and c = 23.126 Å (Zeitschrift für Kristallographie 211, 931, 1996; COD 8103944). The relaxed volume is 5.0% smaller. In the measured cell, the relaxed fractional coordinates put every atom within 0.05 Å of its measured place."], "notes_on_the_results": {"notes": ["Relaxed K₂CuNbS₄: space group Fddd, 16 atoms in the primitive cell, 25.16 Å³ per atom, 2.99 g/cm³", "Neighbours: K has 8 S (4 at 3.34, 2 at 3.39 and 2 at 3.47 Å). Cu has 4 S at 2.33 Å and 2 Nb at 2.76 Å [CuS₄ tetrahedron, angles 105 to 112°]. Nb has 4 S at 2.29 Å and 2 Cu at 2.76 Å [NbS₄ tetrahedron]. S has 1 Nb at 2.29 Å, 1 Cu at 2.33 Å (Nb–S–Cu 73°) and 4 K (2 at 3.34, 1 at 3.39 and 1 at 3.47 Å). The shortest K–Cu distance is 3.86 Å and K–Nb 3.86 Å.", "Formation energy: −1.062 eV per atom, from bcc K (space group Im-3m), fcc Cu (space group Fm-3m), bcc Nb (space group Im-3m) and orthorhombic S₈ (space group Fddd).", "Magnetism: no moments survive from a start with parallel spins.", "Band gap (PBE+D3): 1.97 eV, indirect, from a point near k = (0.47, 0, 0) to a point near k = (0, 0, 0.73). The least direct gap is 2.18 eV, at a point near k = (0.47, 0, 0). Here k is in the reciprocal axes of the conventional cell."]}, "run_times": {"this_calculation": ["PBE+D3 single point, 2 runs (16 atoms): 31 s (160 k-points) and 33 s (20 k-points, spin-polarised) on 4 vCPUs (Intel Xeon).", "PBE+D3 relaxation (16 atoms, 20 k-points, 6 steps): 30 s on 4 vCPUs (Intel Xeon).", "PBE+D3 single point with band energies, 3 runs (16 atoms, 20 k-points): from 13 s (bands at 7 k-points) to 24 s (bands at 44 k-points) on 4 vCPUs (Intel Xeon), summing to 55 s.", "s-dftd3, D3 dispersion energies at several volumes (16 atoms): 1 s on 4 vCPUs (AMD EPYC).", "Together these used 10 vCPU-minutes."]}}